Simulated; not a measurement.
{"material": "amorphous Ge₀.₉Ti₀.₁O₂ on GaN", "family": "amorphous insulators on GaN and silicon carbide", "design": {"channel": "GaN", "host": "Ge", "guest": "Ti", "share": 0.1, "nitrogen": 0}, "what": "one periodic stack of amorphous Ge₀.₉Ti₀.₁O₂ and GaN(0001), with two interfaces", "formula": "Ga120Ti4Ge36H18N120O89", "method": "Quenched from the melt with the learned potential PET-MAD, and partly relaxed in r²SCAN with the channel's inner planes held. The barriers use this stack's line-up, HSE06 edges for the channel, and dielectric-dependent PBE0 edges for the vibrating glass. The channel is two mirrored halves, whose backs are capped with hydrogen and face each other across a gap.", "check_against_measurements": {"summary": "Barriers for holes were compared with 18 photoemission values from three groups, mostly of simple oxides on GaN. A change of insulator within one group's values was 0.63 eV off, against 1.03 eV for predicting no change, but among the metal oxides alone it was hardly better than predicting no change. Barriers for electrons failed the same check (1.6 eV off, no better than no change), and oxynitrides, the interface's own dipole and the other properties are unchecked.", "properties": {"barrier for holes": {"bar": "missed, with an error in a change of 0.63 eV, where 0.5 was allowed and predicting no change gives 1.03", "least_change_taken_as_resolved": "0.65 eV"}}, "failed": {"barrier for electrons": "an error in a change of 1.63 eV, against a bar of 0.50 and 1.60 for predicting no change"}}, "known_limit": "Against 12 measured cases on GaN and SiC, ten of this method's conduction edges were within about 0.8 eV, as often high as low. MgO's was about 3 eV too low, and that of an oxide of Al and Ti 1.5 eV too high. So a change in the barrier for electrons between insulators was no better than predicting none.", "caveats": ["By our own rule, a cell is partly crystallised if its cations' strongest Bragg peak is over half a perfect crystal's. Glassy ones have 0.15 to 0.4 of it, and some lie between.", "The hybrid's gaps of these glasses can miss those of real films by about 2 eV either way. Silica's is 9.9 eV against a measured 8.9 (Afanas'ev and Stesmans, 2000), and MgO's barriers on GaN are 2.3 eV for holes and 0.1 for electrons, against a measured 1.2 and 2.8 (Supardan and colleagues, 2019)."], "quench_ps": 14.7, "partly_crystallised": false, "strongest_bragg_peak_of_the_cations": 0.234, "barriers_ev": {"electrons": 1.022, "holes": 2.57}, "r2scan_gap_at_one_k_point_ev": 2.382, "largest_force_left_ev_angstrom": 0.061, "structure_from_learned_potential": {"lattice_angstrom": [[9.567, 5.524, 0.0], [-9.567, 5.524, 0.0], [0.0, 0.0, 48.165]], "sites_fractional": [["Ga", 0.9997, 0.5002, 0.5808], ["Ga", 0.1677, 0.8305, 0.5828], ["Ga", 0.9972, 0.0006, 0.5847], ["Ga", 0.1696, 0.3332, 0.5809], ["Ga", 0.3318, 0.6662, 0.5817], ["Ga", 0.3339, 0.1622, 0.5843], ["Ga", 0.4995, 0.504, 0.5822], ["Ga", 0.6702, 0.8329, 0.5855], ["Ga", 0.5055, 0.0006, 0.5808], ["Ga", 0.6672, 0.3344, 0.5825], ["Ga", 0.8313, 0.6632, 0.5825], ["Ga", 0.8346, 0.1683, 0.5784], ["N", 0.1672, 0.6673, 0.5682], ["N", 0.3353, 0.9978, 0.5693], ["N", 0.167, 0.1622, 0.57], ["N", 0.3322, 0.5005, 0.5684], ["N", 0.5038, 0.8308, 0.5698], ["N", 0.4977, 0.3332, 0.5706], ["N", 0.6678, 0.6687, 0.5692], ["N", 0.832, 0.9981, 0.5692], ["N", 0.6683, 0.1698, 0.5674], ["N", 0.8318, 0.4992, 0.5685], ["N", 0.0004, 0.8342, 0.571], ["N", 0.003, 0.3353, 0.5679], ["Ga", 0.1672, 0.6673, 0.5283], ["Ga", 0.3335, 0.9999, 0.5289], ["Ga", 0.1667, 0.1652, 0.5293], ["Ga", 0.3333, 0.5003, 0.5284], ["Ga", 0.5014, 0.8328, 0.5291], ["Ga", 0.4993, 0.333, 0.5295], ["Ga", 0.6668, 0.6675, 0.529], ["Ga", 0.8328, 0.9982, 0.5288], ["Ga", 0.6665, 0.1674, 0.5278], ["Ga", 0.8327, 0.4998, 0.5285], ["Ga", 0.0002, 0.8337, 0.5296], ["Ga", 0.0009, 0.3343, 0.5279], ["N", 0.0, 0.5, 0.5153], ["N", 0.1667, 0.8333, 0.5153], ["N", 0.0, 0.0, 0.5153], ["N", 0.1667, 0.3333, 0.5153], ["N", 0.3333, 0.6667, 0.5153], ["N", 0.3333, 0.1667, 0.5153], ["N", 0.5, 0.5, 0.5153], ["N", 0.6667, 0.8333, 0.5153], ["N", 0.5, 0.0, 0.5153], ["N", 0.6667, 0.3333, 0.5153], ["N", 0.8333, 0.6667, 0.5153], ["N", 0.8333, 0.1667, 0.5153], ["Ga", 0.0, 0.5, 0.4747], ["Ga", 0.1667, 0.8333, 0.4747], ["Ga", 0.0, 0.0, 0.4747], ["Ga", 0.1667, 0.3333, 0.4747], ["Ga", 0.3333, 0.6667, 0.4747], ["Ga", 0.3333, 0.1667, 0.4747], ["Ga", 0.5, 0.5, 0.4747], ["Ga", 0.6667, 0.8333, 0.4747], ["Ga", 0.5, 0.0, 0.4747], ["Ga", 0.6667, 0.3333, 0.4747], ["Ga", 0.8333, 0.6667, 0.4747], ["Ga", 0.8333, 0.1667, 0.4747], ["N", 0.1667, 0.6667, 0.4614], ["N", 0.3333, 1.0, 0.4614], ["N", 0.1667, 0.1667, 0.4614], ["N", 0.3333, 0.5, 0.4614], ["N", 0.5, 0.8333, 0.4614], ["N", 0.5, 0.3333, 0.4614], ["N", 0.6667, 0.6667, 0.4614], ["N", 0.8333, 1.0, 0.4614], ["N", 0.6667, 0.1667, 0.4614], ["N", 0.8333, 0.5, 0.4614], ["N", 0.0, 0.8333, 0.4614], ["N", 1.0, 0.3333, 0.4614], ["Ga", 0.1667, 0.6667, 0.4208], ["Ga", 0.3333, 1.0, 0.4208], ["Ga", 0.1667, 0.1667, 0.4208], ["Ga", 0.3333, 0.5, 0.4208], ["Ga", 0.5, 0.8333, 0.4208], ["Ga", 0.5, 0.3333, 0.4208], ["Ga", 0.6667, 0.6667, 0.4208], ["Ga", 0.8333, 1.0, 0.4208], ["Ga", 0.6667, 0.1667, 0.4208], ["Ga", 0.8333, 0.5, 0.4208], ["Ga", 0.0, 0.8333, 0.4208], ["Ga", 1.0, 0.3333, 0.4208], ["N", 0.0, 0.5, 0.4075], ["N", 0.1667, 0.8333, 0.4075], ["N", 0.0, 0.0, 0.4075], ["N", 0.1667, 0.3333, 0.4075], ["N", 0.3333, 0.6667, 0.4075], ["N", 0.3333, 0.1667, 0.4075], ["N", 0.5, 0.5, 0.4075], ["N", 0.6667, 0.8333, 0.4075], ["N", 0.5, 0.0, 0.4075], ["N", 0.6667, 0.3333, 0.4075], ["N", 0.8333, 0.6667, 0.4075], ["N", 0.8333, 0.1667, 0.4075], ["Ga", 0.0, 0.5, 0.3668], ["Ga", 0.1667, 0.8333, 0.3668], ["Ga", 0.0, 0.0, 0.3668], ["Ga", 0.1667, 0.3333, 0.3668], ["Ga", 0.3333, 0.6667, 0.3668], ["Ga", 0.3333, 0.1667, 0.3668], ["Ga", 0.5, 0.5, 0.3668], ["Ga", 0.6667, 0.8333, 0.3668], ["Ga", 0.5, 0.0, 0.3668], ["Ga", 0.6667, 0.3333, 0.3668], ["Ga", 0.8333, 0.6667, 0.3668], ["Ga", 0.8333, 0.1667, 0.3668], ["N", 0.1667, 0.6667, 0.3535], ["N", 0.3333, 1.0, 0.3535], ["N", 0.1667, 0.1667, 0.3535], ["N", 0.3333, 0.5, 0.3535], ["N", 0.5, 0.8333, 0.3535], ["N", 0.5, 0.3333, 0.3535], ["N", 0.6667, 0.6667, 0.3535], ["N", 0.8333, 1.0, 0.3535], ["N", 0.6667, 0.1667, 0.3535], ["N", 0.8333, 0.5, 0.3535], ["N", 0.0, 0.8333, 0.3535], ["N", 1.0, 0.3333, 0.3535], ["H", 0.3333, 1.0, 0.3324], ["H", 0.1667, 0.1667, 0.3324], ["H", 0.3333, 0.5, 0.3324], ["H", 0.5, 0.8333, 0.3324], ["H", 0.6667, 0.6667, 0.3324], ["H", 0.6667, 0.1667, 0.3324], ["H", 0.8333, 0.5, 0.3324], ["H", 0.0, 0.8333, 0.3324], ["H", 1.0, 0.3333, 0.3324], ["Ga", 0.0005, 0.5063, 0.9997], ["Ga", 0.1685, 0.836, 0.9988], ["Ga", 0.9958, 0.9952, 0.0044], ["Ga", 0.1636, 0.3328, 0.9956], ["Ga", 0.337, 0.6799, 0.9997], ["Ga", 0.3304, 0.1666, 0.9985], ["Ga", 0.4961, 0.4999, 0.0012], ["Ga", 0.6687, 0.8353, 0.0023], ["Ga", 0.4997, 0.0041, 0.9996], ["Ga", 0.6523, 0.3129, 0.9997], ["Ga", 0.8211, 0.6542, 0.0011], ["Ga", 0.8374, 0.1648, 0.9998], ["N", 0.1673, 0.6712, 0.0137], ["N", 0.3348, 0.003, 0.0132], ["N", 0.1652, 0.1686, 0.0128], ["N", 0.3271, 0.5028, 0.0111], ["N", 0.5044, 0.8399, 0.0144], ["N", 0.4973, 0.3321, 0.0134], ["N", 0.6638, 0.664, 0.0146], ["N", 0.8328, 0.9995, 0.0156], ["N", 0.6707, 0.161, 0.0141], ["N", 0.8233, 0.4872, 0.0124], ["N", 0.9933, 0.8222, 0.013], ["N", 0.0025, 0.3387, 0.0118], ["Ga", 0.167, 0.6676, 0.0538], ["Ga", 0.334, 0.0006, 0.0535], ["Ga", 0.1681, 0.1688, 0.0534], ["Ga", 0.3312, 0.5001, 0.0528], ["Ga", 0.5005, 0.8346, 0.0543], ["Ga", 0.4999, 0.3328, 0.0537], ["Ga", 0.6665, 0.6662, 0.0545], ["Ga", 0.8327, 0.0003, 0.055], ["Ga", 0.6673, 0.1655, 0.0541], ["Ga", 0.8319, 0.4973, 0.0534], ["Ga", 0.9996, 0.8309, 0.0539], ["Ga", 0.0011, 0.3342, 0.0528], ["N", 0.0, 0.5, 0.0672], ["N", 0.1667, 0.8333, 0.0672], ["N", 0.0, 0.0, 0.0672], ["N", 0.1667, 0.3333, 0.0672], ["N", 0.3333, 0.6667, 0.0672], ["N", 0.3333, 0.1667, 0.0672], ["N", 0.5, 0.5, 0.0672], ["N", 0.6667, 0.8333, 0.0672], ["N", 0.5, 0.0, 0.0672], ["N", 0.6667, 0.3333, 0.0672], ["N", 0.8333, 0.6667, 0.0672], ["N", 0.8333, 0.1667, 0.0672], ["Ga", 0.0, 0.5, 0.1078], ["Ga", 0.1667, 0.8333, 0.1078], ["Ga", 0.0, 0.0, 0.1078], ["Ga", 0.1667, 0.3333, 0.1078], ["Ga", 0.3333, 0.6667, 0.1078], ["Ga", 0.3333, 0.1667, 0.1078], ["Ga", 0.5, 0.5, 0.1078], ["Ga", 0.6667, 0.8333, 0.1078], ["Ga", 0.5, 0.0, 0.1078], ["Ga", 0.6667, 0.3333, 0.1078], ["Ga", 0.8333, 0.6667, 0.1078], ["Ga", 0.8333, 0.1667, 0.1078], ["N", 0.1667, 0.6667, 0.1211], ["N", 0.3333, 1.0, 0.1211], ["N", 0.1667, 0.1667, 0.1211], ["N", 0.3333, 0.5, 0.1211], ["N", 0.5, 0.8333, 0.1211], ["N", 0.5, 0.3333, 0.1211], ["N", 0.6667, 0.6667, 0.1211], ["N", 0.8333, 1.0, 0.1211], ["N", 0.6667, 0.1667, 0.1211], ["N", 0.8333, 0.5, 0.1211], ["N", 0.0, 0.8333, 0.1211], ["N", 1.0, 0.3333, 0.1211], ["Ga", 0.1667, 0.6667, 0.1618], ["Ga", 0.3333, 1.0, 0.1618], ["Ga", 0.1667, 0.1667, 0.1618], ["Ga", 0.3333, 0.5, 0.1618], ["Ga", 0.5, 0.8333, 0.1618], ["Ga", 0.5, 0.3333, 0.1618], ["Ga", 0.6667, 0.6667, 0.1618], ["Ga", 0.8333, 1.0, 0.1618], ["Ga", 0.6667, 0.1667, 0.1618], ["Ga", 0.8333, 0.5, 0.1618], ["Ga", 0.0, 0.8333, 0.1618], ["Ga", 1.0, 0.3333, 0.1618], ["N", 0.0, 0.5, 0.1751], ["N", 0.1667, 0.8333, 0.1751], ["N", 0.0, 0.0, 0.1751], ["N", 0.1667, 0.3333, 0.1751], ["N", 0.3333, 0.6667, 0.1751], ["N", 0.3333, 0.1667, 0.1751], ["N", 0.5, 0.5, 0.1751], ["N", 0.6667, 0.8333, 0.1751], ["N", 0.5, 0.0, 0.1751], ["N", 0.6667, 0.3333, 0.1751], ["N", 0.8333, 0.6667, 0.1751], ["N", 0.8333, 0.1667, 0.1751], ["Ga", 0.0, 0.5, 0.2157], ["Ga", 0.1667, 0.8333, 0.2157], ["Ga", 0.0, 0.0, 0.2157], ["Ga", 0.1667, 0.3333, 0.2157], ["Ga", 0.3333, 0.6667, 0.2157], ["Ga", 0.3333, 0.1667, 0.2157], ["Ga", 0.5, 0.5, 0.2157], ["Ga", 0.6667, 0.8333, 0.2157], ["Ga", 0.5, 0.0, 0.2157], ["Ga", 0.6667, 0.3333, 0.2157], ["Ga", 0.8333, 0.6667, 0.2157], ["Ga", 0.8333, 0.1667, 0.2157], ["N", 0.1667, 0.6667, 0.229], ["N", 0.3333, 1.0, 0.229], ["N", 0.1667, 0.1667, 0.229], ["N", 0.3333, 0.5, 0.229], ["N", 0.5, 0.8333, 0.229], ["N", 0.5, 0.3333, 0.229], ["N", 0.6667, 0.6667, 0.229], ["N", 0.8333, 1.0, 0.229], ["N", 0.6667, 0.1667, 0.229], ["N", 0.8333, 0.5, 0.229], ["N", 0.0, 0.8333, 0.229], ["N", 1.0, 0.3333, 0.229], ["H", 0.3333, 1.0, 0.2502], ["H", 0.1667, 0.1667, 0.2502], ["H", 0.3333, 0.5, 0.2502], ["H", 0.5, 0.8333, 0.2502], ["H", 0.6667, 0.6667, 0.2502], ["H", 0.6667, 0.1667, 0.2502], ["H", 0.8333, 0.5, 0.2502], ["H", 0.0, 0.8333, 0.2502], ["H", 1.0, 0.3333, 0.2502], ["Ge", 0.4867, 0.5973, 0.6496], ["O", 0.0797, 0.6682, 0.863], ["Ti", 0.969, 0.8807, 0.8674], ["O", 0.4314, 0.4432, 0.7239], ["O", 0.9951, 0.3602, 0.6614], ["O", 0.4746, 0.1639, 0.7843], ["O", 0.613, 0.2066, 0.8381], ["O", 0.5765, 0.3729, 0.9255], ["O", 0.1436, 0.9551, 0.8817], ["O", 0.9857, 0.2296, 0.911], ["O", 0.7775, 0.5852, 0.9611], ["O", 0.1938, 0.2392, 0.6975], ["Ge", 0.2831, 0.2992, 0.8631], ["O", 0.9719, 0.9825, 0.9666], ["O", 0.4572, 0.7386, 0.6643], ["Ge", 0.3553, 0.7398, 0.934], ["Ge", 0.3794, 0.8613, 0.8321], ["Ge", 0.8501, 0.0917, 0.8908], ["O", 0.2453, 0.7916, 0.8072], ["Ge", 0.0854, 0.9492, 0.9439], ["O", 0.5485, 0.0132, 0.6178], ["O", 0.3531, 0.7161, 0.8526], ["O", 0.7807, 0.4968, 0.7763], ["O", 0.3444, 0.4382, 0.8394], ["O", 0.082, 0.221, 0.7491], ["Ge", 0.9348, 0.622, 0.9411], ["O", 0.0079, 0.5334, 0.6174], ["Ge", 0.3257, 0.0569, 0.8802], ["O", 0.9816, 0.8451, 0.8315], ["O", 0.6548, 0.6675, 0.9173], ["O", 0.3474, 0.784, 0.7077], ["O", 0.8795, 0.1978, 0.7125], ["Ge", 0.578, 0.6025, 0.7341], ["Ge", 0.1417, 0.1332, 0.727], ["O", 0.5617, 0.1815, 0.9679], ["O", 0.2781, 0.1267, 0.7437], ["Ge", 0.2974, 0.4194, 0.7011], ["O", 0.4882, 0.5206, 0.6192], ["O", 0.9776, 0.7857, 0.9281], ["O", 0.2929, 0.3528, 0.8975], ["Ge", 0.762, 0.0811, 0.6887], ["O", 0.7064, 0.8971, 0.6791], ["O", 0.9151, 0.0886, 0.6664], ["O", 0.1864, 0.8295, 0.6214], ["Ge", 0.2197, 0.661, 0.8778], ["O", 0.5194, 0.8293, 0.9178], ["O", 0.0976, 0.318, 0.8048], ["Ge", 0.017, 0.3159, 0.7314], ["O", 0.5304, 0.9613, 0.8113], ["O", 0.3991, 0.0851, 0.9137], ["O", 0.0661, 0.7492, 0.7072], ["Ge", 0.3227, 0.1708, 0.7788], ["O", 0.3705, 0.925, 0.6594], ["Ge", 0.527, 0.831, 0.698], ["O", 0.5304, 0.719, 0.7227], ["O", 0.8919, 0.2145, 0.8473], ["Ge", 0.7885, 0.6488, 0.764], ["O", 0.6269, 0.5967, 0.6685], ["Ge", 0.1866, 0.6373, 0.7883], ["Ti", 0.1836, 0.3999, 0.9173], ["Ge", 0.9982, 0.5142, 0.6523], ["O", 0.4858, 0.5004, 0.9638], ["O", 0.6738, 0.317, 0.6205], ["O", 0.0288, 0.5829, 0.9641], ["O", 0.8979, 0.516, 0.9122], ["Ge", 0.8762, 0.4117, 0.7802], ["O", 0.7621, 0.2368, 0.7901], ["O", 0.808, 0.9788, 0.921], ["Ge", 0.0002, 0.178, 0.8268], ["O", 0.1783, 0.6768, 0.7534], ["O", 0.6611, 0.8016, 0.9658], ["O", 0.9549, 0.4105, 0.7487], ["O", 0.7207, 0.1405, 0.8872], ["Ge", 0.8298, 0.9199, 0.6479], ["O", 0.6188, 0.625, 0.7703], ["Ge", 0.9773, 0.1314, 0.9446], ["O", 0.6081, 0.002, 0.7101], ["Ti", 0.1768, 0.6711, 0.7159], ["O", 0.1913, 0.911, 0.9637], ["O", 0.0185, 0.5202, 0.8015], ["O", 0.934, 0.8088, 0.7734], ["O", 0.3316, 0.1348, 0.6224], ["O", 0.8394, 0.187, 0.6175], ["O", 0.1828, 0.0453, 0.7981], ["Ge", 0.6752, 0.1697, 0.6319], ["O", 0.1531, 0.4873, 0.888], ["Ge", 0.6145, 0.5321, 0.9407], ["O", 0.3805, 0.2152, 0.8626], ["O", 0.7513, 0.6341, 0.7272], ["Ge", 0.0026, 0.9308, 0.8005], ["O", 0.3568, 0.3406, 0.7856], ["O", 0.3251, 0.1958, 0.961], ["O", 0.1594, 0.6413, 0.6682], ["Ge", 0.7591, 0.2513, 0.8582], ["O", 0.8921, 0.8067, 0.6667], ["O", 0.1516, 0.3154, 0.6187], ["Ge", 0.2807, 0.4189, 0.8052], ["O", 0.251, 0.7588, 0.9089], ["O", 0.1153, 0.1703, 0.8512], ["Ge", 0.4625, 0.208, 0.9411], ["Ge", 0.0409, 0.8738, 0.6909], ["O", 0.8131, 0.6495, 0.6198], ["O", 0.919, 0.0303, 0.8053], ["Ge", 0.2687, 0.9853, 0.6418], ["Ge", 0.6609, 0.8199, 0.9309], ["O", 0.2947, 0.5598, 0.9363], ["O", 0.3358, 0.4714, 0.6673], ["O", 0.9719, 0.0188, 0.6227], ["O", 0.3643, 0.7952, 0.9682], ["O", 0.1705, 0.9959, 0.6694], ["Ti", 0.0011, 0.2308, 0.6388], ["O", 0.1274, 0.3009, 0.9568], ["O", 0.6885, 0.8257, 0.6246], ["O", 0.0898, 0.0803, 0.9232], ["O", 0.3069, 0.5752, 0.7906], ["O", 0.868, 0.9748, 0.869], ["Ge", 0.784, 0.6211, 0.6542], ["Ge", 0.9132, 0.5788, 0.878], ["O", 0.1695, 0.4658, 0.715], ["O", 0.8545, 0.6978, 0.8764], ["O", 0.0105, 0.9684, 0.7164], ["O", 0.3296, 0.6641, 0.6198], ["O", 0.8642, 0.5334, 0.6685], ["Ge", 0.3104, 0.754, 0.6471], ["Ge", 0.5912, 0.1405, 0.8046], ["O", 0.8183, 0.4278, 0.859], ["O", 0.7045, 0.1714, 0.6669], ["O", 0.8459, 0.1464, 0.9627], ["O", 0.3794, 0.9662, 0.8589]]}, "structure_after_r2scan": {"lattice_angstrom": [[9.567, 5.524, 0.0], [-9.567, 5.524, 0.0], [0.0, 0.0, 48.165]], "sites_fractional": [["Ga", 0.9996, 0.5016, 0.5808], ["Ga", 0.1686, 0.8315, 0.5829], ["Ga", 0.9972, 0.0018, 0.5846], ["Ga", 0.1691, 0.3341, 0.581], ["Ga", 0.3325, 0.6673, 0.5819], ["Ga", 0.3339, 0.1634, 0.5841], ["Ga", 0.4993, 0.5048, 0.5822], ["Ga", 0.6704, 0.8339, 0.5853], ["Ga", 0.5055, 0.0017, 0.581], ["Ga", 0.667, 0.3359, 0.5822], ["Ga", 0.8314, 0.6648, 0.5826], ["Ga", 0.8348, 0.1694, 0.5785], ["N", 0.1679, 0.6684, 0.5684], ["N", 0.3356, 0.9989, 0.5693], ["N", 0.1671, 0.1635, 0.57], ["N", 0.3323, 0.5016, 0.5685], ["N", 0.5041, 0.8325, 0.5699], ["N", 0.4976, 0.3343, 0.5705], ["N", 0.668, 0.6695, 0.5693], ["N", 0.8321, 0.9993, 0.5692], ["N", 0.6684, 0.1708, 0.5675], ["N", 0.8323, 0.5009, 0.5686], ["N", 0.0014, 0.8356, 0.5711], ["N", 0.0028, 0.3365, 0.568], ["Ga", 0.1673, 0.6675, 0.5283], ["Ga", 0.3335, 1.0, 0.5289], ["Ga", 0.1667, 0.1654, 0.5292], ["Ga", 0.3333, 0.5004, 0.5284], ["Ga", 0.5014, 0.8331, 0.5291], ["Ga", 0.4993, 0.3332, 0.5293], ["Ga", 0.6669, 0.6676, 0.529], ["Ga", 0.8328, 0.9984, 0.5287], ["Ga", 0.6664, 0.1674, 0.5277], ["Ga", 0.8328, 0.5001, 0.5284], ["Ga", 0.0004, 0.834, 0.5296], ["Ga", 0.001, 0.3345, 0.5279], ["N", 0.0, 0.5, 0.5153], ["N", 0.1667, 0.8333, 0.5153], ["N", 0.0, 0.0, 0.5153], ["N", 0.1667, 0.3333, 0.5153], ["N", 0.3333, 0.6667, 0.5153], ["N", 0.3333, 0.1667, 0.5153], ["N", 0.5, 0.5, 0.5153], ["N", 0.6667, 0.8333, 0.5153], ["N", 0.5, 0.0, 0.5153], ["N", 0.6667, 0.3333, 0.5153], ["N", 0.8333, 0.6667, 0.5153], ["N", 0.8333, 0.1667, 0.5153], ["Ga", 0.0, 0.5, 0.4747], ["Ga", 0.1667, 0.8333, 0.4747], ["Ga", 0.0, 0.0, 0.4747], ["Ga", 0.1667, 0.3333, 0.4747], ["Ga", 0.3333, 0.6667, 0.4747], ["Ga", 0.3333, 0.1667, 0.4747], ["Ga", 0.5, 0.5, 0.4747], ["Ga", 0.6667, 0.8333, 0.4747], ["Ga", 0.5, 0.0, 0.4747], ["Ga", 0.6667, 0.3333, 0.4747], ["Ga", 0.8333, 0.6667, 0.4747], ["Ga", 0.8333, 0.1667, 0.4747], ["N", 0.1667, 0.6667, 0.4614], ["N", 0.3333, 1.0, 0.4614], ["N", 0.1667, 0.1667, 0.4614], ["N", 0.3333, 0.5, 0.4614], ["N", 0.5, 0.8333, 0.4614], ["N", 0.5, 0.3333, 0.4614], ["N", 0.6667, 0.6667, 0.4614], ["N", 0.8333, 1.0, 0.4614], ["N", 0.6667, 0.1667, 0.4614], ["N", 0.8333, 0.5, 0.4614], ["N", 0.0, 0.8333, 0.4614], ["N", 1.0, 0.3333, 0.4614], ["Ga", 0.1667, 0.6667, 0.4208], ["Ga", 0.3333, 1.0, 0.4208], ["Ga", 0.1667, 0.1667, 0.4208], ["Ga", 0.3333, 0.5, 0.4208], ["Ga", 0.5, 0.8333, 0.4208], ["Ga", 0.5, 0.3333, 0.4208], ["Ga", 0.6667, 0.6667, 0.4208], ["Ga", 0.8333, 1.0, 0.4208], ["Ga", 0.6667, 0.1667, 0.4208], ["Ga", 0.8333, 0.5, 0.4208], ["Ga", 0.0, 0.8333, 0.4208], ["Ga", 1.0, 0.3333, 0.4208], ["N", 0.0, 0.5, 0.4075], ["N", 0.1667, 0.8333, 0.4075], ["N", 0.0, 0.0, 0.4075], ["N", 0.1667, 0.3333, 0.4075], ["N", 0.3333, 0.6667, 0.4075], ["N", 0.3333, 0.1667, 0.4075], ["N", 0.5, 0.5, 0.4075], ["N", 0.6667, 0.8333, 0.4075], ["N", 0.5, 0.0, 0.4075], ["N", 0.6667, 0.3333, 0.4075], ["N", 0.8333, 0.6667, 0.4075], ["N", 0.8333, 0.1667, 0.4075], ["Ga", 0.0, 0.5, 0.3668], ["Ga", 0.1667, 0.8333, 0.3668], ["Ga", 0.0, 0.0, 0.3668], ["Ga", 0.1667, 0.3333, 0.3668], ["Ga", 0.3333, 0.6667, 0.3668], ["Ga", 0.3333, 0.1667, 0.3668], ["Ga", 0.5, 0.5, 0.3668], ["Ga", 0.6667, 0.8333, 0.3668], ["Ga", 0.5, 0.0, 0.3668], ["Ga", 0.6667, 0.3333, 0.3668], ["Ga", 0.8333, 0.6667, 0.3668], ["Ga", 0.8333, 0.1667, 0.3668], ["N", 0.1667, 0.6667, 0.3535], ["N", 0.3333, 1.0, 0.3535], ["N", 0.1667, 0.1667, 0.3535], ["N", 0.3333, 0.5, 0.3535], ["N", 0.5, 0.8333, 0.3535], ["N", 0.5, 0.3333, 0.3535], ["N", 0.6667, 0.6667, 0.3535], ["N", 0.8333, 1.0, 0.3535], ["N", 0.6667, 0.1667, 0.3535], ["N", 0.8333, 0.5, 0.3535], ["N", 0.0, 0.8333, 0.3535], ["N", 1.0, 0.3333, 0.3535], ["H", 0.3333, 1.0, 0.3324], ["H", 0.1667, 0.1667, 0.3324], ["H", 0.3333, 0.5, 0.3324], ["H", 0.5, 0.8333, 0.3324], ["H", 0.6667, 0.6667, 0.3324], ["H", 0.6667, 0.1667, 0.3324], ["H", 0.8333, 0.5, 0.3324], ["H", 0.0, 0.8333, 0.3324], ["H", 1.0, 0.3333, 0.3324], ["Ga", 0.0003, 0.5058, 0.9998], ["Ga", 0.1686, 0.8361, 0.9991], ["Ga", 0.9957, 0.9945, 0.0047], ["Ga", 0.1634, 0.3327, 0.9962], ["Ga", 0.3371, 0.6807, 0.9996], ["Ga", 0.3299, 0.1666, 0.9987], ["Ga", 0.4956, 0.4999, 0.0012], ["Ga", 0.6679, 0.8346, 0.0019], ["Ga", 0.5003, 0.0067, 0.9988], ["Ga", 0.6532, 0.3134, 0.0002], ["Ga", 0.8206, 0.6535, 0.0013], ["Ga", 0.8369, 0.1642, 0.9998], ["N", 0.1671, 0.6708, 0.0136], ["N", 0.3343, 0.0029, 0.0131], ["N", 0.1652, 0.1686, 0.013], ["N", 0.3272, 0.5035, 0.0112], ["N", 0.5046, 0.8414, 0.014], ["N", 0.4973, 0.3316, 0.0133], ["N", 0.6633, 0.6636, 0.0145], ["N", 0.832, 0.9984, 0.0155], ["N", 0.6713, 0.1617, 0.0142], ["N", 0.824, 0.4878, 0.0126], ["N", 0.9932, 0.8217, 0.0131], ["N", 0.002, 0.338, 0.0118], ["Ga", 0.167, 0.6676, 0.0538], ["Ga", 0.3341, 0.0006, 0.0535], ["Ga", 0.168, 0.1688, 0.0536], ["Ga", 0.3311, 0.5003, 0.0529], ["Ga", 0.5006, 0.8351, 0.054], ["Ga", 0.4998, 0.3328, 0.0538], ["Ga", 0.6665, 0.6664, 0.0545], ["Ga", 0.8322, 0.0001, 0.0549], ["Ga", 0.6673, 0.1654, 0.0542], ["Ga", 0.832, 0.4975, 0.0536], ["Ga", 0.9995, 0.8308, 0.054], ["Ga", 0.0009, 0.3341, 0.0529], ["N", 0.0, 0.5, 0.0672], ["N", 0.1667, 0.8333, 0.0672], ["N", 0.0, 0.0, 0.0672], ["N", 0.1667, 0.3333, 0.0672], ["N", 0.3333, 0.6667, 0.0672], ["N", 0.3333, 0.1667, 0.0672], ["N", 0.5, 0.5, 0.0672], ["N", 0.6667, 0.8333, 0.0672], ["N", 0.5, 0.0, 0.0672], ["N", 0.6667, 0.3333, 0.0672], ["N", 0.8333, 0.6667, 0.0672], ["N", 0.8333, 0.1667, 0.0672], ["Ga", 0.0, 0.5, 0.1078], ["Ga", 0.1667, 0.8333, 0.1078], ["Ga", 0.0, 0.0, 0.1078], ["Ga", 0.1667, 0.3333, 0.1078], ["Ga", 0.3333, 0.6667, 0.1078], ["Ga", 0.3333, 0.1667, 0.1078], ["Ga", 0.5, 0.5, 0.1078], ["Ga", 0.6667, 0.8333, 0.1078], ["Ga", 0.5, 0.0, 0.1078], ["Ga", 0.6667, 0.3333, 0.1078], ["Ga", 0.8333, 0.6667, 0.1078], ["Ga", 0.8333, 0.1667, 0.1078], ["N", 0.1667, 0.6667, 0.1211], ["N", 0.3333, 1.0, 0.1211], ["N", 0.1667, 0.1667, 0.1211], ["N", 0.3333, 0.5, 0.1211], ["N", 0.5, 0.8333, 0.1211], ["N", 0.5, 0.3333, 0.1211], ["N", 0.6667, 0.6667, 0.1211], ["N", 0.8333, 1.0, 0.1211], ["N", 0.6667, 0.1667, 0.1211], ["N", 0.8333, 0.5, 0.1211], ["N", 0.0, 0.8333, 0.1211], ["N", 1.0, 0.3333, 0.1211], ["Ga", 0.1667, 0.6667, 0.1618], ["Ga", 0.3333, 1.0, 0.1618], ["Ga", 0.1667, 0.1667, 0.1618], ["Ga", 0.3333, 0.5, 0.1618], ["Ga", 0.5, 0.8333, 0.1618], ["Ga", 0.5, 0.3333, 0.1618], ["Ga", 0.6667, 0.6667, 0.1618], ["Ga", 0.8333, 1.0, 0.1618], ["Ga", 0.6667, 0.1667, 0.1618], ["Ga", 0.8333, 0.5, 0.1618], ["Ga", 0.0, 0.8333, 0.1618], ["Ga", 1.0, 0.3333, 0.1618], ["N", 0.0, 0.5, 0.1751], ["N", 0.1667, 0.8333, 0.1751], ["N", 0.0, 0.0, 0.1751], ["N", 0.1667, 0.3333, 0.1751], ["N", 0.3333, 0.6667, 0.1751], ["N", 0.3333, 0.1667, 0.1751], ["N", 0.5, 0.5, 0.1751], ["N", 0.6667, 0.8333, 0.1751], ["N", 0.5, 0.0, 0.1751], ["N", 0.6667, 0.3333, 0.1751], ["N", 0.8333, 0.6667, 0.1751], ["N", 0.8333, 0.1667, 0.1751], ["Ga", 0.0, 0.5, 0.2157], ["Ga", 0.1667, 0.8333, 0.2157], ["Ga", 0.0, 0.0, 0.2157], ["Ga", 0.1667, 0.3333, 0.2157], ["Ga", 0.3333, 0.6667, 0.2157], ["Ga", 0.3333, 0.1667, 0.2157], ["Ga", 0.5, 0.5, 0.2157], ["Ga", 0.6667, 0.8333, 0.2157], ["Ga", 0.5, 0.0, 0.2157], ["Ga", 0.6667, 0.3333, 0.2157], ["Ga", 0.8333, 0.6667, 0.2157], ["Ga", 0.8333, 0.1667, 0.2157], ["N", 0.1667, 0.6667, 0.229], ["N", 0.3333, 1.0, 0.229], ["N", 0.1667, 0.1667, 0.229], ["N", 0.3333, 0.5, 0.229], ["N", 0.5, 0.8333, 0.229], ["N", 0.5, 0.3333, 0.229], ["N", 0.6667, 0.6667, 0.229], ["N", 0.8333, 1.0, 0.229], ["N", 0.6667, 0.1667, 0.229], ["N", 0.8333, 0.5, 0.229], ["N", 0.0, 0.8333, 0.229], ["N", 1.0, 0.3333, 0.229], ["H", 0.3333, 1.0, 0.2502], ["H", 0.1667, 0.1667, 0.2502], ["H", 0.3333, 0.5, 0.2502], ["H", 0.5, 0.8333, 0.2502], ["H", 0.6667, 0.6667, 0.2502], ["H", 0.6667, 0.1667, 0.2502], ["H", 0.8333, 0.5, 0.2502], ["H", 0.0, 0.8333, 0.2502], ["H", 1.0, 0.3333, 0.2502], ["Ge", 0.4849, 0.6045, 0.6486], ["O", 0.0714, 0.659, 0.8627], ["Ti", 0.9678, 0.8821, 0.8673], ["O", 0.4238, 0.4541, 0.7242], ["O", 0.9926, 0.365, 0.662], ["O", 0.4666, 0.1517, 0.7835], ["O", 0.6114, 0.2027, 0.8369], ["O", 0.5736, 0.3621, 0.9261], ["O", 0.1405, 0.9511, 0.8825], ["O", 0.9816, 0.2238, 0.9118], ["O", 0.7728, 0.5778, 0.9614], ["O", 0.1932, 0.2452, 0.6968], ["Ge", 0.2849, 0.3014, 0.8634], ["O", 0.9731, 0.9807, 0.9669], ["O", 0.4526, 0.7407, 0.665], ["Ge", 0.3496, 0.7346, 0.9337], ["Ge", 0.3746, 0.856, 0.8316], ["Ge", 0.8456, 0.0838, 0.8924], ["O", 0.2391, 0.7843, 0.807], ["Ge", 0.0821, 0.9431, 0.9439], ["O", 0.5464, 0.0185, 0.6183], ["O", 0.3473, 0.7122, 0.8526], ["O", 0.7801, 0.5003, 0.7784], ["O", 0.351, 0.4397, 0.8396], ["O", 0.0871, 0.2344, 0.7487], ["Ge", 0.931, 0.6167, 0.9413], ["O", 0.0143, 0.5375, 0.6175], ["Ge", 0.3221, 0.0522, 0.8801], ["O", 0.9888, 0.8514, 0.8316], ["O", 0.6474, 0.6547, 0.9172], ["O", 0.3465, 0.7815, 0.7088], ["O", 0.8785, 0.1852, 0.7138], ["Ge", 0.5756, 0.6073, 0.7344], ["Ge", 0.1416, 0.142, 0.7267], ["O", 0.5576, 0.1719, 0.9682], ["O", 0.2785, 0.1345, 0.743], ["Ge", 0.2934, 0.426, 0.7001], ["O", 0.4901, 0.5219, 0.6193], ["O", 0.9691, 0.7796, 0.9285], ["O", 0.2944, 0.3537, 0.8981], ["Ge", 0.7591, 0.0864, 0.6883], ["O", 0.7034, 0.9048, 0.678], ["O", 0.9147, 0.0943, 0.6661], ["O", 0.1958, 0.8333, 0.6218], ["Ge", 0.2123, 0.654, 0.8775], ["O", 0.513, 0.8175, 0.917], ["O", 0.109, 0.3136, 0.8035], ["Ge", 0.0127, 0.3201, 0.7306], ["O", 0.5258, 0.9549, 0.8108], ["O", 0.3985, 0.0764, 0.9133], ["O", 0.0665, 0.7568, 0.7073], ["Ge", 0.3229, 0.1725, 0.7781], ["O", 0.3703, 0.9291, 0.6606], ["Ge", 0.5267, 0.8358, 0.6978], ["O", 0.5484, 0.7378, 0.7233], ["O", 0.897, 0.2378, 0.8416], ["Ge", 0.7822, 0.6477, 0.765], ["O", 0.6249, 0.6029, 0.668], ["Ge", 0.1846, 0.6309, 0.788], ["Ti", 0.1807, 0.396, 0.9175], ["Ge", 0.9966, 0.5189, 0.6523], ["O", 0.4799, 0.489, 0.9638], ["O", 0.676, 0.3233, 0.6202], ["O", 0.0232, 0.5714, 0.9635], ["O", 0.892, 0.5134, 0.9119], ["Ge", 0.8701, 0.4087, 0.7793], ["O", 0.7544, 0.2325, 0.7878], ["O", 0.8001, 0.967, 0.9209], ["Ge", 0.0032, 0.1828, 0.8266], ["O", 0.1718, 0.6701, 0.7534], ["O", 0.6545, 0.7913, 0.9656], ["O", 0.9396, 0.4091, 0.7464], ["O", 0.7254, 0.1392, 0.885], ["Ge", 0.8291, 0.9256, 0.6477], ["O", 0.6133, 0.6264, 0.7709], ["Ge", 0.9802, 0.1299, 0.9455], ["O", 0.6025, 0.008, 0.709], ["Ti", 0.1741, 0.6747, 0.7157], ["O", 0.184, 0.896, 0.9629], ["O", 0.0168, 0.5071, 0.8003], ["O", 0.9269, 0.809, 0.7741], ["O", 0.333, 0.138, 0.6222], ["O", 0.8389, 0.191, 0.6175], ["O", 0.1795, 0.0505, 0.7971], ["Ge", 0.6756, 0.1754, 0.6319], ["O", 0.1488, 0.4811, 0.8879], ["Ge", 0.6097, 0.5213, 0.941], ["O", 0.3777, 0.2126, 0.8634], ["O", 0.7462, 0.6293, 0.7283], ["Ge", 0.0007, 0.9334, 0.8005], ["O", 0.3701, 0.3451, 0.7861], ["O", 0.3191, 0.1814, 0.9607], ["O", 0.1583, 0.6468, 0.668], ["Ge", 0.7605, 0.2519, 0.8564], ["O", 0.8894, 0.8121, 0.6673], ["O", 0.1506, 0.3196, 0.6187], ["Ge", 0.2898, 0.4209, 0.8051], ["O", 0.2456, 0.7534, 0.9084], ["O", 0.1138, 0.1776, 0.8526], ["Ge", 0.4587, 0.1966, 0.9412], ["Ge", 0.0402, 0.8807, 0.6909], ["O", 0.8242, 0.6619, 0.6201], ["O", 0.917, 0.0316, 0.8062], ["Ge", 0.2721, 0.9912, 0.6423], ["Ge", 0.6535, 0.8074, 0.9306], ["O", 0.288, 0.5546, 0.9367], ["O", 0.3343, 0.4752, 0.6663], ["O", 0.9706, 0.022, 0.6225], ["O", 0.3627, 0.7921, 0.9676], ["O", 0.1678, 0.0003, 0.6687], ["Ti", 0.001, 0.2368, 0.6391], ["O", 0.1285, 0.2976, 0.9573], ["O", 0.687, 0.8278, 0.6246], ["O", 0.0856, 0.0742, 0.9232], ["O", 0.3105, 0.5764, 0.791], ["O", 0.8699, 0.9816, 0.8681], ["Ge", 0.7822, 0.6272, 0.654], ["Ge", 0.9049, 0.5757, 0.8779], ["O", 0.1627, 0.4697, 0.7138], ["O", 0.8518, 0.6992, 0.8758], ["O", 0.0113, 0.9758, 0.7165], ["O", 0.3374, 0.6702, 0.6202], ["O", 0.8629, 0.5393, 0.6683], ["Ge", 0.3083, 0.7596, 0.6467], ["Ge", 0.5874, 0.1341, 0.8036], ["O", 0.8018, 0.4239, 0.8597], ["O", 0.7074, 0.1826, 0.6669], ["O", 0.845, 0.141, 0.9628], ["O", 0.3723, 0.9648, 0.8572]]}, "definitions": "The barrier for holes is the channel's valence edge less the insulator's, and that for electrons is the insulator's conduction edge less the channel's. By our own rule, the glass's valence edge passes over one filled level for every 20 anions, which in oxides usually puts it 0.2 to 0.7 eV under the highest, and with nitrogen can put it further. Its conduction edge passes over up to as many empty levels that are spread over fewer than ten atoms.", "run_times": ["r²SCAN and HSE06 on the channel's crystal (4 atoms): 11 s on 16 vCPUs (Intel Xeon).", "melt, quench and vibrations of the glass with PET-MAD, 6 runs (114 atoms): 1,868 to 2,656 s each on 4 vCPUs (AMD EPYC).", "r²SCAN relaxation of the glass in the DFT code, 6 runs (114 atoms): 169 to 753 s each on 16 vCPUs (AMD EPYC).", "levels of the glass in the DFT code, once with HSE06 and twice with dielectric-dependent PBE0, 6 runs (114 atoms): 479 to 889 s each on 16 vCPUs (AMD EPYC, Intel Xeon).", "melt and quench of the insulator on the channel with PET-MAD, 10 runs (297 atoms): 1,477 to 2,545 s each on 16 vCPUs (AMD EPYC).", "r²SCAN relaxation of the stack in the DFT code, 10 runs (387 atoms): 447 to 1,487 s each on 16 vCPUs (Intel Xeon)."]}